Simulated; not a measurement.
{"formula": "KZr2(AsO4)3", "space_group": "R-3c", "property": "elastic stiffness", "method": {"name": "r²SCAN, from the stresses under strains of about 1% with the atoms relaxed, at 0 K", "program": "dft", "known_error": "In our tests of r²SCAN on semiconductors and insulators without moments, the bulk modulus was typically 6% from the measured one (167 crystals), and the shear modulus 4%, mostly too high (57)."}, "notes": ["The constants are the independent ones, in Voigt's notation, with x along a and y in the plane of a and b.", "The first three moduli are a polycrystal's, as Hill's means of Reuss's and Voigt's bounds, and they give the sound speeds and the Debye temperature. The hydrostatic bulk modulus is a single crystal's, in the limit of zero pressure. The minimum conductivity is Cahill's estimate of what vibrations alone would carry in the same solid fully disordered, at high temperature, and isn't the crystal's.", "An elastically stable crystal can still have unstable vibrations.", "The remaining notes are on the crystal's structure and ground state.", "The gap in r²SCAN is typically 20 to 30% too narrow, by our tests."], "values": {"bulk_modulus_GPa": 102, "shear_modulus_GPa": 38.2, "young_modulus_GPa": 102, "poisson_ratio": 0.33, "elastically_stable": true, "elastic_constants_GPa": {"C11": 153, "C12": 82.7, "C13": 79.2, "C33": 131, "C44": 51.1, "C14": -13.2}, "density_g_per_cm3": 3.59, "hydrostatic_bulk_modulus_GPa": 101, "bulk_modulus_bounds_GPa": [101, 102], "shear_modulus_bounds_GPa": [35.8, 40.5], "universal_anisotropy_index": 0.67, "bulk_over_shear_modulus": 2.67, "young_moduli_along_x_y_z_GPa": [87.3, 87.3, 77.7], "linear_compressibilities_along_x_y_z_per_TPa": [2.82, 2.82, 4.22], "longitudinal_sound_speed_km_per_s": 6.52, "transverse_sound_speed_km_per_s": 3.26, "mean_sound_speed_km_per_s": 3.66, "debye_temperature_K": 428, "minimum_lattice_thermal_conductivity_W_per_m_K": 1.1}, "structure": {"cell": {"a": 9.134, "c": 24.494}, "sites": [["K", "6b", 0, 0, 0], ["Zr", "12c", 0, 0, 0.1471], ["As", "18e", 0.2849, 0, 0.25], ["O", "36f", 0.0279, 0.191, 0.9063], ["O", "36f", 0.0411, 0.2038, 0.1946]], "relaxed_in": "r²SCAN", "starting_structure": "a calculated one from the Materials Project"}, "ground_state": {"method": "r²SCAN", "program": "dft", "energy_above_hull_meV_per_atom": 0, "magnetic_order": "none"}, "run_times": {"this_property": ["r²SCAN relaxation in a fixed cell for the elastic constants, 5 runs (36 atoms, 50 k-points): from 13 s (1 step) to 68 s (7 steps) on 16 vCPUs (Intel Xeon), summing to 3.3 min."]}}